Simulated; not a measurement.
{"formula": "MnGeO3", "space_group": "Pbca", "property": "sound speeds, the Debye temperature, and rough estimates of the thermal conductivity", "method": {"name": "Christoffel's equation for sound, starting from the crystal as relaxed in PBE+D3", "program": "dft", "run_in": "PBE+D3", "by_quantity": ["Debye temperature, longitudinal speed of sound, transverse speed of sound: PBE+D3, from the elastic constants"], "in_general": "The elastic constants, from strained cells in the ground state's own method, give the speeds and the Debye temperature. Cahill's model gives the conductivity of a glass, and Slack's formula a rough one for the crystal, with no scattering calculated and the anharmonicity guessed from Poisson's ratio. In our test on 51 measured crystals, with r²SCAN's elastic constants, Slack's was typically off by a factor of 2.6, either way. The ground state's own program gives the stresses. Our own scripts fit the elastic constants to them, and apply the published formulas."}, "caution": "Some of these results are doubtful; see the notes after them.", "values": {"longitudinal_sound_speed_of_a_polycrystal_in_km/s": 5.56, "shear_sound_speed_of_a_polycrystal_in_km/s": 2.85, "Debye_mean_of_the_sound_speeds_in_km/s": 3.18, "highest_sound_speed_in_any_direction_in_km/s": 5.88, "lowest_sound_speed_in_any_direction_in_km/s": 2.57, "acoustic_impedance_of_a_polycrystal_in_MRayl": 26.4, "Debye_temperature_from_the_elastic_constants_in_K": 411, "least_lattice_thermal_conductivity_at_300_K_by_Cahill's_model_in_W/(m_K)": 1.02, "lattice_thermal_conductivity_at_300_K_by_Slack's_formula_in_W/(m_K)": 0.8}, "structure": {"cell": {"a": 5.479, "b": 19.387, "c": 9.261}, "sites": [["Mn", "8c", 0.1385, 0.1232, 0.1511], ["Mn", "8c", 0.1512, 0.1224, 0.5123], ["Ge", "8c", 0.0392, 0.7293, 0.6571], ["Ge", "8c", 0.2014, 0.0281, 0.8363], ["O", "8c", 0.0265, 0.6801, 0.1619], ["O", "8c", 0.0475, 0.69, 0.4871], ["O", "8c", 0.1158, 0.5558, 0.6815], ["O", "8c", 0.1735, 0.5698, 0.9856], ["O", "8c", 0.1753, 0.1924, 0.7199], ["O", "8c", 0.1963, 0.5631, 0.3373]], "relaxed_in": "PBE+D3", "starting_structure": "a calculated one from the Materials Project"}, "notes_on_the_results": {"notes": ["Sound, from the elastic constants by the DFT code's PBE+D3: in a polycrystal 5.56 km/s lengthwise and 2.85 in shear, from a bulk modulus of 95.2 GPa, a shear modulus of 38.5 GPa and a density of 4.74 g/cm³. Its acoustic impedance is 26.4 MRayl.", "The three waves' speeds in km/s are 5.78, 2.89 and 2.88 along a; 5.88, 2.94 and 2.88 along b; 4.97, 2.94 and 2.89 along c. Over all directions they range from 2.57 to 5.88.", "Debye temperature: 411 K, from a mean speed of 3.18 km/s, which is over the single crystal's directions and weights the slowest waves most.", "Cahill's model gives 1.02 W/(m K) at 300 K for the conductivity that its lattice would have as a glass, which is roughly the least that it could have.", "Slack's formula gives 0.84 W/(m K) at 300 K, for 80 atoms in the primitive cell and a Grüneisen parameter of 1.92, which is only guessed from Poisson's ratio, 0.32. No scattering of phonons was calculated. That is under the value for a glass, so one of the two estimates has failed here."], "on_the_method": {"caveats": ["D3's coefficients change steeply with this crystal's size, which may have given it a false cell, energy, modulus or magnetic order."]}}, "run_times": {"this_calculation": ["PBE+D3 relaxation in a fixed cell for the elastic constants, 6 runs (80 atoms, 135 k-points, spin-polarised, 6 steps): 25 to 51 min each on 32 vCPUs, summing to 3.6 h.", "PBE+D3 relaxation in a fixed cell for the elastic constants (80 atoms, 135 k-points, spin-polarised, 2 steps): 15 min on 16 vCPUs (AMD EPYC).", "PBE+D3 single point for the elastic constants (80 atoms, 135 k-points, spin-polarised): 18 min on 16 vCPUs (Intel Xeon).", "Together these used 125 vCPU-hours."]}}